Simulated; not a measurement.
{"formula": "LiCa7Ge3H3", "space_group": "Pnma", "property": "point defect", "of": {"defect": "Li vacancy"}, "method": {"name": "r²SCAN supercell at one k-point, searched from several starting structures in PBEsol, corrected for its size, and set against HSE06's band edges", "program": "VASP 6.6.1, with our DFT code for the band edges and the permittivity, and pydefect 0.10.1 for the correction"}, "notes": ["Charges from +1 to −1 were calculated, in a supercell of 112 atoms whose images lie 13.1 Å apart. There, at one mean-value k-point, away from Γ, VASP relaxed eight defect structures with PBEsol, and then, with r²SCAN, the best at each charge that the defect held. A relaxation stops, often at its first step in the second functional, once it is predicted to gain under 4 meV more in the first or 8 meV in the second, and that gain is counted. One that runs out of steps may have up to 50 meV left. The size correction (after Kumagai and Oba) uses a static permittivity of 21 to 31 by axis.", "Only the nearest neighbours are listed, so longer bonds may be left out."], "caution": "Some of these results are doubtful; see the notes after them.", "structure": {"cell": {"a": 9.822, "b": 13.714, "c": 8.727}, "sites": [["Li", "4c", 0.135, 0.25, 0.2443], ["Ca", "4c", 0.3838, 0.25, 0.8047], ["Ca", "8d", 0.0892, 0.1101, 0.945], ["Ca", "8d", 0.1135, 0.6105, 0.6698], ["Ca", "8d", 0.1847, 0.119, 0.5457], ["Ge", "4c", 0.3929, 0.25, 0.4235], ["Ge", "8d", 0.1317, 0.5251, 0.2875], ["H", "4c", 0.0234, 0.25, 0.4597], ["H", "4c", 0.1334, 0.25, 0.748], ["H", "4c", 0.2479, 0.25, 0.0408]], "relaxed_in": "r²SCAN", "starting_structure": "a calculated one from the Materials Project"}, "values": {"host_band_gap_eV": 1.24, "stable_charges": [0, -1], "further_charges_may_be_stable": true, "transition_levels": [{"charges": "0/-1", "above_valence_band_eV": null, "below_conduction_band_eV": null}], "formation_energy_with_fermi_level_at_valence_band_top_eV": {"+1": 1.09, "0": null, "-1": 0.99}, "formation_energy_with_fermi_level_in_mid_gap_eV": 0.37, "growth_for_these_energies": {"favours_the_defect": "most", "chemical_potentials_from_elements_at_0_K_eV": {"Li": -0.3}, "in_equilibrium_with": ["H₂ gas at 1000 K and 1 bar", "solid Ca₂Ge from the Materials Project", "solid CaH₂ from the Materials Project"]}, "opposite_growth": {"chemical_potentials_from_elements_at_0_K_eV": {"Li": 0.0}, "in_equilibrium_with": ["elemental Li"], "adds_to_formation_energy_eV": 0.31}}, "ground_state": {"method": "r²SCAN", "program": "our DFT code", "energy_above_hull_meV_per_atom": 0, "magnetic_order": "none"}, "notes_on_the_results": {"notes": ["Aligned by the mean electrostatic potential, HSE06's valence-band top lies 0.16 eV below r²SCAN's, and its conduction-band bottom 0.10 eV above r²SCAN's, whose gap is 0.99 eV with the supercell's settings. Unless it is said below, a deep level stays put while those edges move, so its depth changes by that edge's shift.", "The level (0/−1) isn't settled: at a charge of 0, not every starting structure settled in the search for a distortion that traps its hole. It isn't known whether the defect can turn positive.", "At a charge of −1, its 2 nearest H (at first 2.09 to 2.18 Å away) move about 0.15 Å outwards.", "At a charge of +1 it or the atoms near it can rearrange, but the best such structure that was found misses being stable by 0.16 eV where it comes nearest: one H atom nearby moves 2.6 Å, into the empty site, and then has 1 Ge at 1.58 Å.", "These further numbers aren't settled. By r²SCAN's own states, at +1, 0 and −1, (0/−1) lies 0.59 eV inside the valence band.", "These numbers aren't settled, and are only for information. With the Fermi level at the valence-band top, the formation energy came out at 0.93 eV or less at a charge of 0. A bound isn't a run's energy, but that of the next charge with a weakly bound carrier added.", "H₂ is taken as no richer than at 1000 K and 1 bar, and all else is at 0 K. With the Fermi level less than 0.25 eV below the conduction-band bottom its energy is below zero, so it would form until it had pushed the Fermi level back.", "The remaining notes are on the crystal's structure and ground state.", "At its size, the gap in r²SCAN is typically 20 to 40% too narrow, by our tests, and can be under half the real one."], "on_the_method": {"known_error": "This sort of defect wasn't checked systematically, but donors' levels deeper than 0.1 eV were 0.4 eV from measured ones on average, and anion vacancies' 0.6 eV; formation energies were 0.5 eV off for Schottky and Frenkel pairs, nearly all in halides, and a like calculation of neutral oxygen vacancies was 0.8 eV off."}}, "run_times": {"this_property": ["Our DFT code, r²SCAN single point (56 atoms, 8 k-points): 48 s on 4 vCPUs (Intel Xeon).", "Our DFT code, HSE06 single point with band energies (56 atoms, 4 k-points, bands at 1 k-point): 3.8 min on 32 vCPUs (Intel Xeon).", "Our DFT code, r²SCAN single point with band energies (56 atoms, 24 k-points, bands at 4 k-points): 18 s on 16 vCPUs (AMD EPYC).", "Our DFT code, r²SCAN DFPT Γ-point phonons, permittivity and Born charges with their ground state (56 atoms, 24 k-points, further k-points of its own for the field's response): 9.5 min on 16 vCPUs (AMD EPYC).", "pydefect, finite-size charge corrections, 14 runs: 2 to 4 s each on 4 vCPUs, summing to 34 s.", "Its runs, timed or not, include those on the perfect crystal, and any on an element, but not those behind its hull of competing phases."]}}